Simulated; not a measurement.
{"formula": "YSb2", "space_group": "Cmce", "property": "plasma frequency and Fermi velocity", "method": {"name": "r²SCAN+rVV10", "program": "The DFT code and BoltzTraP2 26.3.1", "known_error": "In our tests on 28 metals, its plasma frequencies missed the measured ones by 13% in the median and were mostly too high, most of all in the magnets Fe and FeSn, at 1.7 and 2.6 times the measured."}, "notes": ["BoltzTraP2 interpolated the bands from 5477 irreducible k-points. The sums over the Fermi surface are at 300 K, without spin–orbit coupling. The plasma frequency is Drude's, unscreened. All electrons are taken to have one mean free path λ, which isn't calculated. Correlations that make electrons heavier are left out."], "structure": {"cell": {"a": 6.139, "b": 5.996, "c": 17.972}, "sites": [["Y", "8f", 0, 0.1453, 0.1105], ["Sb", "8e", 0.25, 0.3761, 0.25], ["Sb", "8f", 0, 0.1399, 0.4367]], "relaxed_in": "r²SCAN+rVV10", "starting_structure": "a calculated one from the Open Quantum Materials Database"}, "values": {"plasma_frequency_eV": 3.81, "rms_fermi_velocity_1e5_m_per_s": 7.89, "resistivity_times_mean_free_path_1e-16_ohm_m2": 31.3, "lowest_plasma_frequency_eV": 1.36, "highest_plasma_frequency_eV": 5.46, "resistivity_times_mean_free_path_along_best_axis_1e-16_ohm_m2": 17.8, "resistivity_times_mean_free_path_along_worst_axis_1e-16_ohm_m2": 137}, "ground_state": {"method": "r²SCAN+rVV10", "program": "dft", "energy_above_hull_meV_per_atom": 46, "magnetic_order": "none"}, "notes_on_the_results": {"notes": ["The plasma frequency is 5.46 eV along a, 3.44 along b and 1.36 along c, with a root mean square of 3.81. On their own k-mesh, these sums have 0.25 states per eV and atom at the Fermi level.", "The resistivity times λ is 17.8 × 10⁻¹⁶ Ω m² along a, 31.0 along b and 137 along c, with a harmonic mean of 31.3."]}, "run_times": {"this_property": ["r²SCAN+rVV10 single point with band energies, 15 runs (12 atoms, 196 k-points): from 13 s (bands at 303 k-points) to 66 s (bands at 1,370 k-points) on 16 vCPUs, summing to 9.1 min.", "BoltzTraP2, band interpolation and Boltzmann transport, 5 runs (12 atoms): from 5 s (8 bands, 62 irreducible k-points) to 24 s (8 bands, 2,028 irreducible k-points) on 4 vCPUs (Intel Xeon), summing to 52 s.", "BoltzTraP2, band interpolation and Boltzmann transport (12 atoms, 8 bands, 5,477 irreducible k-points): 2.1 min on 32 vCPUs (AMD EPYC).", "Together these used 3.6 vCPU-hours."]}}